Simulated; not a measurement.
{"material": "amorphous Al₅₈Bi₄₂ oxide", "family": "optical oxide films and glasses", "design": {"base": "Al", "second": "Bi", "second_percent": 42, "third": null, "third_percent": 0, "fourth": null, "fourth_percent": 0}, "nominal_atomic_percent": {"Al": 23.2, "Bi": 16.8, "O": 60.0}, "method": "One cell of this glass, which learned potentials quenched from the melt and DFT then relaxed. One cell's values scatter about the glass's. Springs kept the hot anions from pairing. So fast a quench leaves more disorder than a real glass has, and the composition may really crystallise or unmix. VASP then calculated the cells in r²SCAN+rVV10 at one k-point, without spin. A cell counts as relaxed if no force is over 0.15 eV/Å. A learned potential proposes how the ions follow a strain or a field, and directions in which it slides are pinned. That can leave one cell's modulus a fifth too high. The moduli are Voigt's averages, an upper bound. Neighbours are counted within 1.32 times the cation's usual distance to its three nearest anions, and their means are over the cations. The mean bond length averages each kind of bond's median. The formation energy is from the elements' crystals and molecules, whose runs had their own cutoff and k-meshes, with no correction. The electrons' responses are plain r²SCAN's. ε∞ and the Born charges are from our DFT code, by perturbation theory on a 3×3×3 mesh, and the ions' part of κ from its r²SCAN+rVV10 forces at one k-point. For the charges and the ions' part, our DFT code first relaxed each cell's atoms and volume again, in r²SCAN+rVV10. ε∞, the other values and any relaxed structure shown are of the cells as VASP had relaxed them. The spectrum is VASP's, of independent electrons on a 2×2×2 mesh, with the empty bands raised by HSE06's shift. Tauc's line is fitted where α is 30,000 to 200,000 per cm, and no gap is given where it ends well below the cells' lowest transitions. The index is at 633 nm, from our DFT code's ε∞, with that spectrum's dispersion.", "check_against_measurements": {"summary": "Against measurements on dense films and bulk glasses of oxides and oxynitrides, this method's mean error, and its root-mean-square error in a change, were: density 1% low and 5% (45 cases); Young's modulus 18% low and 21% (29 cases); index 1% high and 3% (34 cases); dielectric constant κ 3% low and 37% (76 cases); Tauc gap 13% low and 23% (31 cases, and 1 with no value). Over amorphous materials of all sorts, they were 1% high and 2% for 50 bond lengths, and 1% high and 13% for 53 coordination numbers. No formation energy or thermal conductivity was compared. Those cases had ε∞, the Born charges and the forces from VASP, so the index and κ with our DFT code's haven't been compared with measurements.", "properties": {"density": {"bar": "met", "least_change_taken_as_resolved": "12%"}, "Young's modulus": {"bar": "missed, with an error in a change of 21% (23% among films), against a bar of 11% and 64% for predicting no change", "least_change_taken_as_resolved": "26%"}, "refractive index": {"bar": "missed, with an error in a change of 4.1% among films, against a bar of 3.5% and 19% for predicting no change", "least_change_taken_as_resolved": "7%"}, "dielectric constant κ": {"bar": "missed, with an error in a change of 37% (45% among films), against a bar of 15% and 90% for predicting no change", "least_change_taken_as_resolved": "57%"}, "Tauc gap": {"bar": "missed, with an error in a change of 23%, against a bar of 9% and 39% for predicting no change", "least_change_taken_as_resolved": "26%"}, "mean bond length": {"bar": "missed, with an error in a change of 2.7% among films, against a bar of 2% and 22% for predicting no change", "least_change_taken_as_resolved": "4%"}, "mean coordination number": {"bar": "missed, with an error in a change of 13% (15% among films), against a bar of 10% and 69% for predicting no change", "least_change_taken_as_resolved": "17%"}}}, "atoms_in_the_cell": {"Al": 23, "Bi": 17, "O": 60}, "density_g_per_cm3": 6.163, "youngs_modulus_gpa": 88.296, "mean_coordination": 4.95, "mean_bond_length_angstrom": 2.062, "formation_energy_ev_per_atom": -2.414, "static_dielectric_constant": 19.377, "refractive_index": 2.078, "tauc_gap_ev": 3.691, "bulk_modulus_gpa": 71.399, "shear_modulus_gpa": 34.12, "electronic_dielectric_constant": 4.107, "hse06_gap_between_levels_at_gamma_ev": 3.884, "failures": [], "structure_from_the_learned_potential": {"cubic_cell_side_angstrom": 11.204, "positions_angstrom": {"Al": [[10.04, 7.587, 2.174], [1.859, 8.098, 9.131], [8.728, 1.28, 4.208], [8.866, 2.107, 1.314], [0.895, 5.544, 0.568], [1.133, 5.103, 9.08], [5.632, 6.582, 5.856], [9.7, 4.179, 10.332], [6.327, 10.633, 8.127], [11.004, 2.074, 8.351], [8.039, 7.071, 4.082], [6.805, 9.681, 4.048], [9.31, 10.637, 8.414], [8.106, 8.343, 6.746], [0.319, 1.103, 5.039], [0.895, 10.698, 7.413], [6.006, 0.618, 5.267], [6.255, 1.332, 10.988], [1.938, 7.371, 2.994], [0.762, 3.519, 6.178], [7.882, 1.931, 7.182], [2.46, 8.455, 0.515], [6.772, 4.066, 9.206]], "Bi": [[10.935, 9.042, 4.792], [4.132, 3.844, 10.849], [4.98, 7.226, 2.463], [7.449, 5.53, 0.818], [7.439, 9.618, 0.463], [9.122, 5.417, 6.851], [4.35, 2.955, 6.823], [10.452, 4.871, 3.445], [2.398, 3.566, 3.32], [3.654, 11.2, 1.978], [5.248, 7.436, 9.174], [0.953, 2.108, 0.399], [3.618, 9.651, 6.267], [3.368, 0.445, 9.283], [2.389, 6.27, 5.784], [6.693, 3.817, 4.197], [10.945, 10.126, 0.325]], "O": [[0.999, 0.747, 8.69], [7.658, 0.967, 0.739], [10.534, 2.688, 9.95], [10.623, 6.1, 1.494], [1.288, 10.964, 5.675], [4.643, 1.188, 0.513], [6.641, 0.662, 6.91], [9.191, 1.218, 8.148], [10.452, 1.317, 1.23], [0.925, 8.485, 10.599], [1.242, 5.576, 3.623], [6.145, 0.179, 9.665], [8.313, 2.343, 5.557], [0.705, 3.784, 7.995], [5.313, 4.868, 5.627], [6.393, 9.269, 2.405], [3.47, 6.521, 3.779], [10.507, 10.063, 7.323], [6.071, 4.854, 2.273], [3.75, 0.681, 7.176], [9.373, 9.0, 1.303], [5.101, 2.062, 4.947], [8.113, 5.451, 4.877], [8.548, 2.487, 2.979], [7.331, 0.197, 4.141], [11.01, 5.361, 10.256], [6.339, 3.013, 10.536], [11.163, 1.968, 6.546], [6.875, 3.247, 7.7], [3.583, 2.57, 9.291], [9.423, 10.216, 10.092], [1.658, 8.059, 4.827], [2.201, 1.544, 2.232], [4.162, 7.354, 6.487], [10.183, 0.342, 4.272], [6.489, 7.742, 10.908], [9.6, 7.434, 6.798], [2.194, 4.833, 10.464], [6.895, 7.081, 6.996], [0.949, 3.932, 1.527], [0.708, 2.733, 4.313], [8.338, 4.806, 9.438], [2.023, 9.456, 8.01], [2.511, 10.332, 0.461], [2.022, 6.778, 1.216], [0.402, 8.494, 2.616], [3.365, 8.002, 10.17], [5.395, 10.181, 5.016], [6.182, 7.27, 4.285], [10.912, 4.886, 5.73], [9.891, 7.133, 3.953], [8.968, 3.794, 0.7], [8.168, 6.892, 2.292], [4.992, 9.541, 7.969], [8.05, 8.76, 4.959], [3.235, 8.621, 2.224], [2.524, 3.674, 5.802], [5.299, 5.099, 9.457], [1.591, 6.595, 8.275], [7.843, 9.704, 7.871]]}}, "structure_relaxed_by_dft": {"cubic_cell_side_angstrom": 11.141, "positions_angstrom": {"Al": [[9.965, 7.549, 2.162], [1.857, 8.06, 9.09], [8.689, 1.265, 4.173], [8.847, 2.092, 1.288], [0.898, 5.528, 0.56], [1.13, 5.078, 9.016], [5.585, 6.54, 5.8], [9.665, 4.182, 10.279], [6.279, 10.584, 8.071], [10.956, 2.06, 8.327], [7.99, 7.026, 4.051], [6.75, 9.612, 3.999], [9.26, 10.574, 8.398], [8.068, 8.303, 6.717], [0.335, 1.081, 4.991], [0.89, 10.671, 7.387], [5.947, 0.607, 5.206], [6.224, 1.351, 10.94], [1.925, 7.337, 2.995], [0.736, 3.477, 6.131], [7.844, 1.912, 7.134], [2.45, 8.415, 0.519], [6.731, 4.048, 9.15]], "Bi": [[10.834, 8.978, 4.809], [4.116, 3.825, 10.828], [4.951, 7.177, 2.409], [7.394, 5.517, 0.764], [7.406, 9.568, 0.426], [9.05, 5.364, 6.8], [4.32, 2.907, 6.806], [10.375, 4.802, 3.393], [2.42, 3.579, 3.326], [3.654, 11.12, 2.013], [5.228, 7.386, 9.074], [1.008, 2.1, 0.394], [3.557, 9.59, 6.216], [3.407, 0.391, 9.278], [2.353, 6.212, 5.778], [6.616, 3.776, 4.131], [10.907, 10.087, 0.397]], "O": [[0.987, 0.73, 8.702], [7.632, 0.947, 0.728], [10.505, 2.693, 9.92], [10.556, 6.076, 1.464], [1.313, 10.896, 5.644], [4.618, 1.219, 0.531], [6.604, 0.652, 6.84], [9.131, 1.217, 8.137], [10.421, 1.274, 1.204], [0.921, 8.42, 10.555], [1.233, 5.547, 3.61], [6.059, 0.243, 9.583], [8.293, 2.333, 5.521], [0.684, 3.761, 7.941], [5.278, 4.828, 5.579], [6.326, 9.232, 2.351], [3.457, 6.488, 3.766], [10.441, 10.017, 7.275], [5.968, 4.845, 2.231], [3.737, 0.667, 7.125], [9.287, 9.0, 1.37], [5.033, 2.044, 4.88], [8.058, 5.399, 4.815], [8.528, 2.478, 2.95], [7.284, 0.193, 4.093], [10.953, 5.378, 10.177], [6.334, 3.037, 10.522], [11.121, 1.905, 6.524], [6.828, 3.22, 7.653], [3.579, 2.543, 9.253], [9.365, 10.143, 10.073], [1.649, 8.025, 4.822], [2.195, 1.533, 2.275], [4.14, 7.293, 6.493], [10.135, 0.307, 4.233], [6.497, 7.629, 10.839], [9.566, 7.399, 6.746], [2.175, 4.795, 10.408], [6.862, 7.027, 6.941], [0.946, 3.924, 1.53], [0.687, 2.728, 4.293], [8.293, 4.799, 9.383], [2.01, 9.422, 7.977], [2.495, 10.306, 0.448], [2.048, 6.732, 1.219], [0.399, 8.451, 2.586], [3.37, 7.979, 10.117], [5.339, 10.112, 4.958], [6.144, 7.255, 4.247], [10.834, 4.848, 5.686], [9.832, 7.09, 3.93], [8.95, 3.779, 0.699], [8.1, 6.869, 2.266], [4.947, 9.491, 7.945], [8.006, 8.719, 4.934], [3.205, 8.613, 2.226], [2.502, 3.646, 5.774], [5.253, 5.064, 9.386], [1.618, 6.561, 8.21], [7.79, 9.645, 7.856]]}}, "run_times": ["melt and quench on the learned potential PET-MAD-S 1.6, 5 runs (100 atoms): 4,340 to 6,376 s each on 4 vCPUs (AMD EPYC, Intel Xeon).", "r²SCAN response to a field in our DFT code, 8 runs (100 atoms): 24 to 38 s each on one H100.", "r²SCAN+rVV10 relaxation in our DFT code, 4 runs (100 atoms): 52 to 70 s each on 8 vCPUs (AMD EPYC, Intel Xeon).", "r²SCAN+rVV10 force constants in our DFT code, along moves proposed by the learned potential PET-MAD-S 1.6, 4 runs (100 atoms): 158 to 285 s each on 8 vCPUs (AMD EPYC, Intel Xeon)."]}